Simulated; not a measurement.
{"material": "amorphous HfSiO₄ on InAs", "family": "amorphous insulators on silicon, germanium and other cubic channels", "design": {"channel": "InAs", "host": "Si", "guest": "Hf", "share": 0.5, "nitrogen": 0}, "what": "one periodic stack of amorphous HfSiO₄ and InAs(001), with two interfaces", "formula": "Hf27In48As40O120Si27", "method": "A stack is periodic, with two abrupt interfaces on InAs(001), and has no native oxide, interlayer, hydrogen or fixed charge. Both of the channel's faces end in In. The insulator has just enough extra anions to take the electrons of the faces' cut bonds. The insulator was melted and quenched between the faces by the learned potential PET-MAD, with every mass set to 25 u, under restraints that keep the channel whole, its back bonds free of anions, the anions apart and the film unpolarised. Then r²SCAN relaxed it for up to about eight steps at one k-point, with the channel's inner planes held, and lined up the two sides by the potentials at their atoms. The insulator's edges are medians over 6 cells of the glass alone, which PET-MAD quenched and r²SCAN relaxed. They are from PBE0 with 1/ε∞ of exact exchange, in one snapshot of PET-MAD's zero-point and 300 K vibrations. The channel's edges are HSE06's at r²SCAN's lattice, with the valence edge raised as spin–orbit coupling raises r²SCAN's. The code is our DFT code, but for the channel's lattice and spin–orbit shift and the glass's ε∞, which are VASP's.", "check_against_measurements": {"summary": "This method failed its check, against internal photoemission from one group on 12 channels and photoemission from seven groups on silicon. Between channels, a change in the insulator's conduction edge over the channel's valence edge was 0.68 eV off (root mean square), where 0.5 was allowed and predicting no change gives 0.70. A change of insulator was 0.69 eV off for electrons, against 0.64, and 0.87 for holes, against 0.92. Without silica, both were about twice as far off as predicting no change. Against internal photoemission, the conduction edges of insulators other than silica lay 0.5 eV too low on silicon, on average, and 0.5 eV too high on germanium. Barriers for holes were 0.7 eV too high on average, and Al₂O₃'s and HfO₂'s on silicon 0.9 to 2.3 eV too high. Nine of the alloy channels weren't compared, SiGe among them. The channel's gap, which the barrier for electrons subtracts, is unchecked, as are the density, the permittivity and the bonds.", "properties": {}}, "caveats": ["The potential feels no long-range field, and it sets where the ions near the interface end up, and so the interface's dipole. Melting eight pairs again in r²SCAN moved their mean barriers by up to 0.7 eV, and the standard errors leave that out.", "A stack has a gap if r²SCAN gives it over 0.3 eV at its one k-point. The others are averaged in, and the mean is unsound if they are the majority.", "By our own rule, a cell is partly crystallised if its cations' strongest Bragg peak is over half a perfect crystal's. Glassy ones have 0.15 to 0.4 of it, and some lie between.", "The hybrid's gaps of these glasses can miss those of real films by about 2 eV either way. Silica's is 9.9 eV against a measured 8.9 (Afanas'ev and Stesmans, 2000)."], "this_stack": {"electron_barrier_ev": 4.58, "hole_barrier_ev": 2.745, "r2scan_gap_at_one_k_point_ev": 1.291}, "mean_of_all_stacks": {"electron_barrier_ev": 4.222, "hole_barrier_ev": 3.103, "percent_with_a_gap": 100.0}, "partly_crystallised": false, "strongest_bragg_peak_of_the_cations": 0.164, "mean_atom_of_the_channel_faces": {"bonds_to_insulator_anions": 2.5, "bonds_to_insulator_cations": 0.125, "bonds_along_the_face": 0.0, "share_with_under_four_bonds": 0.0}, "largest_force_left_ev_angstrom": 0.567, "quench_ps": 13.8, "structure_from_learned_potential": {"lattice_angstrom": [[12.219, 0.0, 0.0], [0.0, 12.219, 0.0], [0.0, 0.0, 33.844]], "sites_fractional": [["In", 0.0097, 0.0201, 0.4391], ["In", 0.2484, 0.2419, 0.4499], ["In", 0.0319, 0.5263, 0.44], ["In", 0.2571, 0.7537, 0.4491], ["In", 0.4902, 0.9887, 0.4636], ["In", 0.7439, 0.2543, 0.4591], ["In", 0.4726, 0.4854, 0.4492], ["In", 0.7652, 0.7805, 0.4395], ["As", 0.1299, 0.3696, 0.4043], ["As", 0.3934, 0.1285, 0.4102], ["As", 0.1282, 0.8747, 0.4015], ["As", 0.3806, 0.6314, 0.4046], ["As", 0.6274, 0.3803, 0.4092], ["As", 0.8675, 0.1439, 0.407], ["As", 0.6154, 0.8967, 0.4061], ["As", 0.88, 0.6322, 0.4021], ["In", 0.0005, 0.2534, 0.3591], ["In", 0.2607, 0.0076, 0.363], ["In", 0.0043, 0.754, 0.3578], ["In", 0.2543, 0.5038, 0.3604], ["In", 0.5069, 0.2533, 0.362], ["In", 0.7497, 0.0066, 0.361], ["In", 0.5062, 0.7581, 0.3607], ["In", 0.7501, 0.5015, 0.3612], ["As", 0.125, 0.125, 0.3159], ["As", 0.375, 0.375, 0.3159], ["As", 0.125, 0.625, 0.3159], ["As", 0.375, 0.875, 0.3159], ["As", 0.625, 0.125, 0.3159], ["As", 0.875, 0.375, 0.3159], ["As", 0.625, 0.625, 0.3159], ["As", 0.875, 0.875, 0.3159], ["In", 0.0, 0.0, 0.2708], ["In", 0.25, 0.25, 0.2708], ["In", 0.0, 0.5, 0.2708], ["In", 0.25, 0.75, 0.2708], ["In", 0.5, 0.0, 0.2708], ["In", 0.75, 0.25, 0.2708], ["In", 0.5, 0.5, 0.2708], ["In", 0.75, 0.75, 0.2708], ["As", 0.125, 0.375, 0.2256], ["As", 0.375, 0.125, 0.2256], ["As", 0.125, 0.875, 0.2256], ["As", 0.375, 0.625, 0.2256], ["As", 0.625, 0.375, 0.2256], ["As", 0.875, 0.125, 0.2256], ["As", 0.625, 0.875, 0.2256], ["As", 0.875, 0.625, 0.2256], ["In", 0.0, 0.25, 0.1805], ["In", 0.25, 0.0, 0.1805], ["In", 0.0, 0.75, 0.1805], ["In", 0.25, 0.5, 0.1805], ["In", 0.5, 0.25, 0.1805], ["In", 0.75, 0.0, 0.1805], ["In", 0.5, 0.75, 0.1805], ["In", 0.75, 0.5, 0.1805], ["As", 0.125, 0.125, 0.1354], ["As", 0.375, 0.375, 0.1354], ["As", 0.125, 0.625, 0.1354], ["As", 0.375, 0.875, 0.1354], ["As", 0.625, 0.125, 0.1354], ["As", 0.875, 0.375, 0.1354], ["As", 0.625, 0.625, 0.1354], ["As", 0.875, 0.875, 0.1354], ["In", 0.0073, 0.9912, 0.0921], ["In", 0.25, 0.251, 0.0908], ["In", 0.9941, 0.5053, 0.089], ["In", 0.239, 0.7577, 0.0919], ["In", 0.5017, 0.0051, 0.0913], ["In", 0.7434, 0.2521, 0.0911], ["In", 0.4966, 0.5029, 0.092], ["In", 0.7594, 0.7372, 0.0893], ["As", 0.1167, 0.3706, 0.0476], ["As", 0.3804, 0.1316, 0.0449], ["As", 0.1099, 0.8598, 0.0411], ["As", 0.3543, 0.6192, 0.0512], ["As", 0.6181, 0.3812, 0.0455], ["As", 0.8756, 0.117, 0.0529], ["As", 0.6334, 0.8754, 0.0505], ["As", 0.8712, 0.6116, 0.0347], ["In", 0.0077, 0.226, 0.0059], ["In", 0.2569, 0.987, 0.0102], ["In", 0.9888, 0.7328, 0.9805], ["In", 0.224, 0.508, 0.0035], ["In", 0.4693, 0.2881, 0.9992], ["In", 0.7848, 0.9681, 0.0078], ["In", 0.488, 0.7523, 0.0189], ["In", 0.7765, 0.434, 0.9946], ["O", 0.4667, 0.3166, 0.519], ["O", 0.7034, 0.6773, 0.8982], ["O", 0.889, 0.8839, 0.9682], ["O", 0.2597, 0.4784, 0.7158], ["Hf", 0.9615, 0.989, 0.9281], ["Si", 0.1479, 0.8124, 0.8968], ["O", 0.5067, 0.0128, 0.9342], ["O", 0.6453, 0.1002, 0.6642], ["O", 0.882, 0.499, 0.7226], ["O", 0.5251, 0.8658, 0.7519], ["O", 0.2506, 0.256, 0.668], ["Si", 0.8383, 0.9514, 0.7568], ["Si", 0.8217, 0.0421, 0.5588], ["Hf", 0.1851, 0.8817, 0.715], ["O", 0.5971, 0.4879, 0.5961], ["O", 0.801, 0.6177, 0.7807], ["O", 0.6539, 0.7064, 0.4737], ["Hf", 0.7421, 0.0492, 0.8454], ["Hf", 0.066, 0.5305, 0.9115], ["Hf", 0.0856, 0.6696, 0.5194], ["O", 0.6701, 0.2034, 0.7325], ["O", 0.2133, 0.4544, 0.9026], ["O", 0.0524, 0.3741, 0.7048], ["Hf", 0.1957, 0.3384, 0.732], ["Si", 0.1306, 0.1313, 0.859], ["Hf", 0.4673, 0.2213, 0.7498], ["O", 0.2759, 0.8385, 0.8997], ["Si", 0.4845, 0.3905, 0.8291], ["Hf", 0.3502, 0.3666, 0.9188], ["O", 0.6735, 0.9397, 0.8928], ["Si", 0.9263, 0.2456, 0.5355], ["O", 0.401, 0.9282, 0.8124], ["Hf", 0.5827, 0.6444, 0.6768], ["O", 0.1509, 0.6218, 0.4667], ["O", 0.3154, 0.2531, 0.7584], ["O", 0.4842, 0.2759, 0.9369], ["O", 0.3783, 0.8556, 0.9879], ["O", 0.5759, 0.6462, 0.9844], ["O", 0.7859, 0.3131, 0.8952], ["O", 0.5448, 0.5337, 0.4996], ["Hf", 0.3961, 0.6504, 0.8043], ["O", 0.8935, 0.2215, 0.7602], ["Si", 0.2025, 0.1245, 0.9407], ["Si", 0.8669, 0.4769, 0.5151], ["O", 0.4646, 0.543, 0.6663], ["O", 0.1387, 0.2628, 0.8524], ["O", 0.7036, 0.1855, 0.8222], ["O", 0.6544, 0.6769, 0.6263], ["O", 0.1278, 0.3716, 0.7864], ["Hf", 0.122, 0.6711, 0.8286], ["O", 0.685, 0.5913, 0.7158], ["O", 0.2374, 0.0615, 0.8499], ["O", 0.8577, 0.1358, 0.5243], ["O", 0.4297, 0.1298, 0.6444], ["Si", 0.3472, 0.3705, 0.5199], ["O", 0.2045, 0.7282, 0.6966], ["Hf", 0.3222, 0.6145, 0.6972], ["O", 0.8557, 0.9025, 0.4674], ["O", 0.1028, 0.1872, 0.7462], ["O", 0.2753, 0.5692, 0.6351], ["O", 0.5437, 0.9881, 0.6037], ["Hf", 0.0136, 0.1094, 0.7067], ["Hf", 0.6161, 0.355, 0.9143], ["Si", 0.5987, 0.6238, 0.5872], ["O", 0.4047, 0.3415, 0.6223], ["O", 0.2663, 0.7528, 0.8194], ["O", 0.1625, 0.0928, 0.4612], ["O", 0.0717, 0.8537, 0.933], ["O", 0.7153, 0.2788, 0.6237], ["O", 0.0301, 0.1056, 0.8296], ["O", 0.5052, 0.7727, 0.9135], ["O", 0.1023, 0.0938, 0.9072], ["O", 0.8849, 0.3815, 0.6557], ["O", 0.9505, 0.9874, 0.7364], ["O", 0.9321, 0.1113, 0.9625], ["O", 0.9516, 0.7535, 0.5126], ["Si", 0.1484, 0.2607, 0.6349], ["Si", 0.9274, 0.8816, 0.5071], ["O", 0.5236, 0.7285, 0.8304], ["O", 0.6098, 0.1773, 0.4845], ["Hf", 0.3991, 0.8926, 0.9325], ["O", 0.6957, 0.0143, 0.5504], ["O", 0.0711, 0.5219, 0.8494], ["O", 0.9827, 0.5281, 0.5007], ["O", 0.6853, 0.2913, 0.9652], ["O", 0.0391, 0.199, 0.6513], ["O", 0.7201, 0.4283, 0.7667], ["O", 0.9105, 0.619, 0.9265], ["Si", 0.7718, 0.5339, 0.7457], ["O", 0.8453, 0.1413, 0.6863], ["O", 0.8349, 0.819, 0.7589], ["Si", 0.6554, 0.6039, 0.5025], ["Hf", 0.2414, 0.9189, 0.8198], ["O", 0.7377, 0.9974, 0.7289], ["Hf", 0.5655, 0.6259, 0.9298], ["O", 0.1451, 0.1354, 0.9838], ["Si", 0.8764, 0.3857, 0.8705], ["O", 0.4993, 0.9699, 0.5234], ["O", 0.7632, 0.5246, 0.4906], ["O", 0.0561, 0.2182, 0.5336], ["O", 0.2553, 0.2684, 0.5206], ["Hf", 0.1196, 0.5405, 0.6229], ["O", 0.5394, 0.1576, 0.5595], ["O", 0.7132, 0.505, 0.9356], ["O", 0.0373, 0.953, 0.4966], ["O", 0.8545, 0.0855, 0.6011], ["O", 0.1229, 0.383, 0.6197], ["O", 0.2629, 0.2294, 0.9239], ["O", 0.4659, 0.7534, 0.688], ["O", 0.5172, 0.9518, 0.6787], ["O", 0.9829, 0.7112, 0.8036], ["Hf", 0.7509, 0.2755, 0.7781], ["Si", 0.5333, 0.0462, 0.6467], ["O", 0.8888, 0.3159, 0.975], ["O", 0.2796, 0.0178, 0.9477], ["O", 0.6139, 0.9445, 0.8205], ["O", 0.4747, 0.5159, 0.8178], ["Si", 0.4605, 0.8724, 0.7099], ["O", 0.8426, 0.491, 0.561], ["O", 0.334, 0.9099, 0.466], ["O", 0.5017, 0.0726, 0.7682], ["O", 0.8203, 0.5088, 0.8673], ["O", 0.1067, 0.5886, 0.9674], ["Hf", 0.2049, 0.9635, 0.4981], ["O", 0.3307, 0.4057, 0.4733], ["Hf", 0.6395, 0.8013, 0.8571], ["O", 0.5183, 0.3186, 0.791], ["O", 0.4929, 0.4825, 0.9186], ["O", 0.6748, 0.3189, 0.5365], ["Hf", 0.4059, 0.4998, 0.6071], ["O", 0.5837, 0.3643, 0.8588], ["O", 0.3388, 0.9172, 0.7159], ["O", 0.2217, 0.0646, 0.5415], ["O", 0.8842, 0.9291, 0.5482], ["O", 0.0115, 0.5567, 0.6642], ["O", 0.6683, 0.6477, 0.548], ["O", 0.9764, 0.3972, 0.9018], ["Si", 0.39, 0.2529, 0.6565], ["Si", 0.5666, 0.027, 0.5585], ["Si", 0.5111, 0.9544, 0.7883], ["O", 0.4688, 0.6429, 0.5866], ["Si", 0.8534, 0.7315, 0.7945], ["O", 0.7823, 0.7745, 0.8325], ["O", 0.1894, 0.797, 0.5099], ["O", 0.3657, 0.3637, 0.8535], ["Si", 0.9566, 0.4511, 0.6869], ["Hf", 0.7271, 0.3907, 0.5848], ["O", 0.3311, 0.4565, 0.5547], ["O", 0.8292, 0.9988, 0.8014], ["Hf", 0.2006, 0.4169, 0.8386], ["O", 0.3394, 0.4024, 0.9773], ["Si", 0.5725, 0.2409, 0.5249], ["O", 0.456, 0.2811, 0.6958], ["O", 0.8819, 0.3397, 0.502], ["Si", 0.1793, 0.1873, 0.5489], ["O", 0.8934, 0.2937, 0.5776], ["O", 0.2503, 0.5565, 0.8135], ["O", 0.3945, 0.6484, 0.7482], ["O", 0.713, 0.0548, 0.961], ["Si", 0.7219, 0.1091, 0.7033], ["O", 0.6588, 0.1501, 0.9003], ["O", 0.1628, 0.912, 0.7708], ["O", 0.098, 0.6149, 0.5729], ["O", 0.1171, 0.0012, 0.6857], ["Hf", 0.0199, 0.2415, 0.7962], ["Si", 0.7962, 0.5816, 0.9061], ["O", 0.8986, 0.3321, 0.8277], ["Hf", 0.8653, 0.2266, 0.6336], ["O", 0.195, 0.2021, 0.5954], ["Si", 0.6306, 0.0364, 0.9231], ["Hf", 0.8017, 0.1992, 0.9394], ["O", 0.86, 0.0581, 0.8912], ["O", 0.1284, 0.6809, 0.8904], ["O", 0.1071, 0.8558, 0.8541]]}, "structure_after_r2scan": {"lattice_angstrom": [[12.219, 0.0, 0.0], [0.0, 12.219, 0.0], [0.0, 0.0, 33.844]], "sites_fractional": [["In", 0.0128, 0.0183, 0.4392], ["In", 0.2554, 0.2361, 0.4514], ["In", 0.0338, 0.5161, 0.4406], ["In", 0.2565, 0.7471, 0.448], ["In", 0.4884, 0.98, 0.4624], ["In", 0.7521, 0.2714, 0.4592], ["In", 0.4803, 0.4798, 0.4492], ["In", 0.7687, 0.7701, 0.4398], ["As", 0.1341, 0.3616, 0.4047], ["As", 0.3973, 0.1249, 0.4098], ["As", 0.1299, 0.8731, 0.4012], ["As", 0.3827, 0.6253, 0.4047], ["As", 0.6316, 0.3806, 0.4063], ["As", 0.8674, 0.1443, 0.4088], ["As", 0.6178, 0.8874, 0.4071], ["As", 0.8838, 0.6249, 0.4023], ["In", 0.9986, 0.2511, 0.3599], ["In", 0.2611, 0.0078, 0.3632], ["In", 0.0034, 0.7527, 0.3583], ["In", 0.2528, 0.5013, 0.3611], ["In", 0.5072, 0.2529, 0.3618], ["In", 0.7496, 0.0061, 0.3624], ["In", 0.5043, 0.7549, 0.3608], ["In", 0.7516, 0.5026, 0.3601], ["As", 0.125, 0.125, 0.3159], ["As", 0.375, 0.375, 0.3159], ["As", 0.125, 0.625, 0.3159], ["As", 0.375, 0.875, 0.3159], ["As", 0.625, 0.125, 0.3159], ["As", 0.875, 0.375, 0.3159], ["As", 0.625, 0.625, 0.3159], ["As", 0.875, 0.875, 0.3159], ["In", 0.0, 0.0, 0.2708], ["In", 0.25, 0.25, 0.2708], ["In", 0.0, 0.5, 0.2708], ["In", 0.25, 0.75, 0.2708], ["In", 0.5, 0.0, 0.2708], ["In", 0.75, 0.25, 0.2708], ["In", 0.5, 0.5, 0.2708], ["In", 0.75, 0.75, 0.2708], ["As", 0.125, 0.375, 0.2256], ["As", 0.375, 0.125, 0.2256], ["As", 0.125, 0.875, 0.2256], ["As", 0.375, 0.625, 0.2256], ["As", 0.625, 0.375, 0.2256], ["As", 0.875, 0.125, 0.2256], ["As", 0.625, 0.875, 0.2256], ["As", 0.875, 0.625, 0.2256], ["In", 0.0, 0.25, 0.1805], ["In", 0.25, 0.0, 0.1805], ["In", 0.0, 0.75, 0.1805], ["In", 0.25, 0.5, 0.1805], ["In", 0.5, 0.25, 0.1805], ["In", 0.75, 0.0, 0.1805], ["In", 0.5, 0.75, 0.1805], ["In", 0.75, 0.5, 0.1805], ["As", 0.125, 0.125, 0.1354], ["As", 0.375, 0.375, 0.1354], ["As", 0.125, 0.625, 0.1354], ["As", 0.375, 0.875, 0.1354], ["As", 0.625, 0.125, 0.1354], ["As", 0.875, 0.375, 0.1354], ["As", 0.625, 0.625, 0.1354], ["As", 0.875, 0.875, 0.1354], ["In", 0.0066, 0.9913, 0.0912], ["In", 0.251, 0.2495, 0.0899], ["In", 0.9934, 0.5058, 0.0879], ["In", 0.2375, 0.7581, 0.091], ["In", 0.5017, 0.0047, 0.0905], ["In", 0.742, 0.2531, 0.0906], ["In", 0.497, 0.5025, 0.0914], ["In", 0.7582, 0.7376, 0.0882], ["As", 0.1148, 0.3684, 0.047], ["As", 0.3796, 0.1288, 0.0433], ["As", 0.1053, 0.8567, 0.0398], ["As", 0.3515, 0.6165, 0.0508], ["As", 0.6151, 0.3794, 0.0444], ["As", 0.8704, 0.1149, 0.0525], ["As", 0.6295, 0.8728, 0.0485], ["As", 0.8673, 0.6104, 0.0337], ["In", 0.0031, 0.223, 0.0056], ["In", 0.2537, 0.9829, 0.0092], ["In", 0.9814, 0.7312, 0.9781], ["In", 0.2193, 0.5079, 0.0026], ["In", 0.4663, 0.2872, 0.9975], ["In", 0.7813, 0.9677, 0.0057], ["In", 0.4834, 0.7486, 0.0169], ["In", 0.7692, 0.4322, 0.9917], ["O", 0.4686, 0.3461, 0.5332], ["O", 0.6963, 0.6787, 0.8953], ["O", 0.8827, 0.8816, 0.966], ["O", 0.2312, 0.4794, 0.7139], ["Hf", 0.9541, 0.9893, 0.9261], ["Si", 0.1429, 0.8142, 0.8944], ["O", 0.5014, 0.0079, 0.9339], ["O", 0.6309, 0.1013, 0.6689], ["O", 0.8556, 0.4641, 0.7194], ["O", 0.5213, 0.8839, 0.7484], ["O", 0.242, 0.2517, 0.6665], ["Si", 0.8343, 0.9593, 0.7586], ["Si", 0.8162, 0.0258, 0.5529], ["Hf", 0.1812, 0.8943, 0.716], ["O", 0.634, 0.4969, 0.6162], ["O", 0.8076, 0.6211, 0.7706], ["O", 0.6826, 0.7105, 0.4846], ["Hf", 0.7326, 0.0571, 0.8442], ["Hf", 0.0604, 0.5335, 0.9103], ["Hf", 0.0899, 0.6608, 0.5182], ["O", 0.67, 0.2198, 0.7325], ["O", 0.2044, 0.4535, 0.9032], ["O", 0.0311, 0.3477, 0.7018], ["Hf", 0.183, 0.3341, 0.7308], ["Si", 0.1254, 0.132, 0.8603], ["Hf", 0.4637, 0.2386, 0.7483], ["O", 0.2702, 0.8485, 0.8944], ["Si", 0.4708, 0.4006, 0.831], ["Hf", 0.3417, 0.3649, 0.9183], ["O", 0.6669, 0.9414, 0.8906], ["Si", 0.9354, 0.2305, 0.5345], ["O", 0.3987, 0.942, 0.8101], ["Hf", 0.5636, 0.6366, 0.6749], ["O", 0.1556, 0.6123, 0.4648], ["O", 0.308, 0.2513, 0.7521], ["O", 0.4751, 0.2694, 0.9358], ["O", 0.3714, 0.8467, 0.985], ["O", 0.5646, 0.6451, 0.9799], ["O", 0.7809, 0.3115, 0.8937], ["O", 0.5591, 0.535, 0.4966], ["Hf", 0.3923, 0.6495, 0.8036], ["O", 0.894, 0.221, 0.7594], ["Si", 0.1967, 0.122, 0.9413], ["Si", 0.8798, 0.4651, 0.519], ["O", 0.4362, 0.5457, 0.6635], ["O", 0.1321, 0.2632, 0.8524], ["O", 0.6982, 0.1917, 0.819], ["O", 0.6155, 0.7012, 0.6254], ["O", 0.1216, 0.3713, 0.786], ["Hf", 0.1185, 0.6754, 0.8267], ["O", 0.6716, 0.5804, 0.7119], ["O", 0.2332, 0.064, 0.8514], ["O", 0.8667, 0.1215, 0.5223], ["O", 0.4222, 0.1288, 0.6432], ["Si", 0.3441, 0.3719, 0.5223], ["O", 0.1984, 0.7359, 0.703], ["Hf", 0.3045, 0.6137, 0.6988], ["O", 0.8681, 0.8965, 0.4613], ["O", 0.1014, 0.1838, 0.7491], ["O", 0.2451, 0.5752, 0.6354], ["O", 0.5507, 0.0031, 0.6005], ["Hf", 0.0051, 0.1205, 0.708], ["Hf", 0.607, 0.3452, 0.9117], ["Si", 0.5999, 0.6084, 0.5916], ["O", 0.3896, 0.3403, 0.6202], ["O", 0.2642, 0.7557, 0.815], ["O", 0.1695, 0.085, 0.4605], ["O", 0.0673, 0.8549, 0.9308], ["O", 0.7184, 0.2536, 0.6182], ["O", 0.0237, 0.1041, 0.8317], ["O", 0.4934, 0.7675, 0.9096], ["O", 0.0955, 0.0934, 0.908], ["O", 0.8706, 0.3727, 0.6478], ["O", 0.9448, 0.9987, 0.7381], ["O", 0.9258, 0.1067, 0.9625], ["O", 0.9579, 0.7424, 0.5058], ["Si", 0.1408, 0.2546, 0.6327], ["Si", 0.9316, 0.8706, 0.5026], ["O", 0.52, 0.7413, 0.8234], ["O", 0.6143, 0.2333, 0.4889], ["Hf", 0.3935, 0.8891, 0.9302], ["O", 0.6898, 0.014, 0.5414], ["O", 0.064, 0.5273, 0.8487], ["O", 0.9945, 0.5136, 0.5015], ["O", 0.6794, 0.2903, 0.9635], ["O", 0.0324, 0.1899, 0.6479], ["O", 0.7049, 0.4367, 0.7715], ["O", 0.9038, 0.6233, 0.9246], ["Si", 0.758, 0.5278, 0.7429], ["O", 0.8365, 0.141, 0.686], ["O", 0.8322, 0.8272, 0.7572], ["Si", 0.6716, 0.5957, 0.5065], ["Hf", 0.2426, 0.923, 0.8203], ["O", 0.7305, 0.01, 0.7334], ["Hf", 0.5579, 0.6216, 0.9254], ["O", 0.1408, 0.131, 0.9846], ["Si", 0.8702, 0.3869, 0.8695], ["O", 0.4858, 0.0014, 0.5219], ["O", 0.7776, 0.5151, 0.4942], ["O", 0.0652, 0.208, 0.5279], ["O", 0.2672, 0.2571, 0.5203], ["Hf", 0.094, 0.5348, 0.6214], ["O", 0.5589, 0.1779, 0.5609], ["O", 0.7086, 0.5064, 0.9336], ["O", 0.0408, 0.9467, 0.4969], ["O", 0.8444, 0.0565, 0.5975], ["O", 0.1178, 0.3788, 0.6189], ["O", 0.2542, 0.2287, 0.9247], ["O", 0.4547, 0.7483, 0.6924], ["O", 0.5085, 0.9385, 0.6703], ["O", 0.98, 0.7126, 0.8006], ["Hf", 0.7568, 0.2862, 0.7783], ["Si", 0.5284, 0.0472, 0.6449], ["O", 0.8842, 0.3128, 0.9742], ["O", 0.2749, 0.0155, 0.9471], ["O", 0.6106, 0.9531, 0.8179], ["O", 0.4699, 0.5314, 0.8325], ["Si", 0.4545, 0.8761, 0.7068], ["O", 0.8722, 0.4795, 0.5654], ["O", 0.3376, 0.8996, 0.4654], ["O", 0.5011, 0.0911, 0.7681], ["O", 0.8139, 0.5094, 0.8657], ["O", 0.1006, 0.5898, 0.9668], ["Hf", 0.209, 0.9553, 0.4976], ["O", 0.3429, 0.3953, 0.4742], ["Hf", 0.6356, 0.8038, 0.8525], ["O", 0.4841, 0.3534, 0.7872], ["O", 0.4887, 0.4743, 0.9177], ["O", 0.6812, 0.3582, 0.548], ["Hf", 0.3689, 0.496, 0.6073], ["O", 0.5692, 0.3491, 0.8564], ["O", 0.3351, 0.9274, 0.7124], ["O", 0.226, 0.0547, 0.5413], ["O", 0.8723, 0.91, 0.5422], ["O", 0.992, 0.5421, 0.6654], ["O", 0.6783, 0.6209, 0.5537], ["O", 0.971, 0.3993, 0.9003], ["Si", 0.381, 0.2513, 0.655], ["Si", 0.5674, 0.0472, 0.5557], ["Si", 0.5081, 0.9691, 0.7856], ["O", 0.4719, 0.5947, 0.5808], ["Si", 0.8512, 0.7322, 0.7899], ["O", 0.7756, 0.7661, 0.828], ["O", 0.1924, 0.7888, 0.5091], ["O", 0.3525, 0.3657, 0.8537], ["Si", 0.9384, 0.4303, 0.684], ["Hf", 0.7552, 0.3991, 0.5992], ["O", 0.2948, 0.458, 0.5532], ["O", 0.8287, 0.9988, 0.8044], ["Hf", 0.1908, 0.4197, 0.8382], ["O", 0.3357, 0.403, 0.9769], ["Si", 0.5842, 0.2806, 0.5327], ["O", 0.4515, 0.2867, 0.6926], ["O", 0.8868, 0.3291, 0.5038], ["Si", 0.1848, 0.1783, 0.5472], ["O", 0.9125, 0.2703, 0.5781], ["O", 0.246, 0.5571, 0.8138], ["O", 0.3921, 0.6192, 0.7484], ["O", 0.7058, 0.0547, 0.9597], ["Si", 0.7138, 0.1173, 0.7056], ["O", 0.6482, 0.1515, 0.8993], ["O", 0.1649, 0.929, 0.7715], ["O", 0.0845, 0.6211, 0.5734], ["O", 0.1066, 0.0097, 0.6869], ["Hf", 0.0178, 0.2379, 0.7972], ["Si", 0.7894, 0.5842, 0.9042], ["O", 0.8923, 0.3337, 0.8263], ["Hf", 0.8606, 0.1929, 0.6287], ["O", 0.1911, 0.1977, 0.5936], ["Si", 0.6238, 0.0356, 0.9218], ["Hf", 0.7979, 0.1977, 0.9382], ["O", 0.8509, 0.0658, 0.8915], ["O", 0.1305, 0.6817, 0.8896], ["O", 0.1002, 0.8512, 0.8511]]}, "definitions": "The barrier for holes is the channel's valence edge less the insulator's, and that for electrons is the insulator's conduction edge less the channel's. By our own rule, the glass's valence edge passes over one filled level for every 20 anions, which in oxides usually puts it 0.2 to 0.7 eV under the highest, and with nitrogen can put it further. Its conduction edge passes over up to as many empty levels that are spread over fewer than ten atoms.", "run_times": ["r²SCAN and HSE06 on the channel's crystal in our DFT code (8 atoms): 52 s on 16 vCPUs (AMD EPYC).", "melt, quench and vibrations of the glass with PET-MAD, 6 runs (108 atoms): 848 to 2,033 s each on 4 vCPUs (AMD EPYC, Intel Xeon).", "r²SCAN relaxation of the glass in our DFT code, 6 runs (108 atoms): 125 to 521 s each on 16 vCPUs (AMD EPYC, Intel Xeon).", "levels of the glass in our DFT code, once with HSE06 and twice with dielectric-dependent PBE0, 6 runs (108 atoms): 339 to 556 s each on 16 vCPUs (AMD EPYC).", "melt and quench of the insulator on the channel with PET-MAD, 10 runs (262 atoms): 692 to 3,668 s each on 16 vCPUs (AMD EPYC, Intel Xeon).", "r²SCAN relaxation of the stack in our DFT code, 10 runs (262 atoms): 321 to 1,070 s each on 16 vCPUs (AMD EPYC, Intel Xeon)."]}